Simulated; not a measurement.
{"formula": "Ti2MnCu", "space_group": "Fm-3m", "property": "relaxed structure and formation energy", "method": {"name": "r²SCAN", "program": "dft", "known_error": "On alloys and other crystals with few anions or none in our tests, it missed measured formation enthalpies by 0.05 eV per atom and volumes by 1.5% on average. Its competing phases and elements may have used any of our builds. Put on one zero, their energies agreed within 0.13 meV per atom in nine of ten, but about one magnetic run in fifty ended in another state."}, "notes": ["A learned potential took the relaxation's first steps, and DFT finished it. No distortion of lower symmetry was looked for, except any that an order of spins or orbitals brings, so the crystal may be unstable against one.", "The hull is built from a list of measured and predicted phases of these elements, in the same method. Most of those were relaxed by a learned potential and then loosely by DFT, which in a few left the potential's cell as it was.", "In our tests the cohesive energies of 22 transition metals missed by 0.4 eV per atom on average, and a compound carries its elements' errors in proportion.", "The states at the Fermi level are averaged over about 0.1 eV.", "The formation energy is relative to ω-Ti (lower in r²SCAN than its usual form), antiferromagnetic δ-Mn (lower in r²SCAN than its usual form) and fcc Cu."], "caution": "Some of these results are doubtful; see the notes after them.", "structure": {"cell": {"a": 6.007}, "sites": [["Ti", "8c", 0.25, 0.25, 0.25], ["Mn", "4a", 0, 0, 0], ["Cu", "4b", 0.5, 0.5, 0.5]], "relaxed_in": "r²SCAN", "before_relaxation": {"source": "a calculated one from the Alexandria database", "space_group": "Fm-3m", "cell": {"a": 6.045}, "sites": [["Ti", "8c", 0.25, 0.25, 0.25], ["Mn", "4a", 0, 0, 0], ["Cu", "4b", 0.5, 0.5, 0.5]]}}, "values": {"formation_energy_eV_per_atom": -0.07, "energy_above_hull_meV_per_atom": 73, "cohesive_energy_eV_per_atom": 4.19, "band_gap_eV": 0.0, "states_at_fermi_level_per_eV_per_atom": 0.88, "unenhanced_sommerfeld_coefficient_mJ_per_K2_per_mol_of_atoms": 2.07, "density_g_per_cm3": 6.57, "volume_Å3_per_atom": 13.55, "magnetic_order": "none", "dimensions_of_bonding": 3, "is_polar": false, "nearest_neighbours_Å": {"Ti–Cu": 2.6, "Ti–Mn": 2.6}, "neighbours": {"Ti": "4 Cu at 2.60 Å, 4 Mn at 2.60 Å and 6 Ti at 3.00 Å", "Mn": "8 Ti at 2.60 Å and 6 Cu at 3.00 Å", "Cu": "8 Ti at 2.60 Å and 6 Mn at 3.00 Å"}, "lowest_mixture_of_other_formulas": [{"formula": "Ti2MnCu2", "space_group": "I4/mmm", "share_of_atoms": 0.417, "formation_energy_eV_per_atom": -0.175, "structure_is_from": "our own calculations"}, {"formula": "TiMn", "space_group": "Pm-3m", "share_of_atoms": 0.333, "formation_energy_eV_per_atom": -0.124, "structure_is_by_analogy": true}, {"formula": "Ti2Cu", "space_group": "I4/mmm", "share_of_atoms": 0.25, "formation_energy_eV_per_atom": -0.117, "structure_is_from": "the Materials Project"}], "energy_above_that_mixture_meV_per_atom": 73}, "notes_on_the_results": {"notes": ["Another structure of this formula, one from OQMD in space group P4/mmm, lies 58 meV per atom below the crystal. That structure has a formation energy of −0.128 eV per atom and 13.6 Å³ per atom, and is listed with 4 atoms in its primitive cell. On its own mesh of k-points, that structure's gap is zero in r²SCAN.", "The relaxed crystal is itself among the listed phases, one built by analogy with a form of Ti₂TcCu.", "No lower state came from starting with parallel or opposed spins."]}, "run_times": {"relaxation_and_ground_state": ["The learned potential PET-OMat, first guess at the structure, which DFT may not use (4 atoms): 7 s on 4 vCPUs (AMD EPYC).", "r²SCAN single point, 21 runs: from 5 s (4 atoms, 9×9×9 k-mesh, light settings) to 37 s (8 atoms, 512 k-points, spin-polarised, light settings) on 4 vCPUs (Intel Xeon), summing to 6.2 min.", "r²SCAN relaxation, 2 runs (4 atoms, 4 steps): 8 s (9×9×9 k-mesh) and 17 s (16×16×16 k-mesh) on 4 vCPUs (Intel Xeon).", "r²SCAN relaxation, 2 runs (8 atoms, 338 k-points, spin-polarised, 8 steps): 20 to 25 s each on 16 vCPUs (Intel Xeon).", "r²SCAN single point, 2 runs (4 atoms, spin-polarised, light settings): 12 s (9×9×9 k-mesh) and 16 s (1,024 k-points) on 4 vCPUs (Intel Xeon).", "r²SCAN single point with band energies (4 atoms, 9×9×9 k-mesh, bands at 145 k-points): 10 s on 4 vCPUs (Intel Xeon).", "Together these used 41 vCPU-minutes."]}}